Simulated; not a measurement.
{"formula": "CePdCuGe2", "space_group": "I-4m2", "property": "electric field gradients and quadrupole couplings", "method": {"name": "r²SCAN", "program": "our DFT code", "known_error": "In our tests on 74 crystals, none a known magnet or with a U, 83 quadrupole couplings lay typically 10% from the measured ones, but small ones can be far off, and in four salts with nearly degenerate d orbitals Fe's Mössbauer splittings were mostly 1.6 to 3 times too large."}, "notes": ["The gradients are for atoms at rest. Vzz is the tensor's principal value of largest size. A coupling is the size of eQVzz/h, for the isotope's tabulated quadrupole moment Q (Stone, IAEA, INDC(NDS)-0833, 2021).", "Spin–orbit coupling is left out, which can move the gradients at and beside Ce. In our tests it moved some heavy elements' by next to nothing, and Bi's in Bi₂Se₃ by over half.", "The gradient at Pd is what is left of large parts that cancel. In our repeats of gradients over 0.3 × 10²¹ V/m² that passed our other checks, our DFT code's and VASP's sizes differed by over a quarter at 3 of 36 sites of Pd and 12 of 55 of Pt.", "The gradients are those of the magnetic state, whose order, uneven filling of the orbitals or slight distortion can give a site a gradient or an asymmetry that the structure's symmetry forbids. Where it makes a site's atoms differ, the largest is given. An NQR line leaves out the hyperfine field of that order, which would split it.", "The remaining notes are on the crystal's structure and ground state.", "r²SCAN leaves the 4f electron of trivalent Ce at the Fermi level, which can make an insulator a metal. A partly filled 4f shell has several states in r²SCAN, and a calculation can end in one that is up to 0.1 eV per atom above the lowest.", "r²SCAN can give a metal moments that are too large, or that the real one lacks, and can choose the wrong order."], "caution": "Some of these results are doubtful; see the notes after them.", "structure": {"cell": {"a": 4.251, "c": 10.177}, "sites": [["Ce", "2a", 0, 0, 0], ["Pd", "2c", 0, 0.5, 0.25], ["Cu", "2d", 0, 0.5, 0.75], ["Ge", "4e", 0, 0, 0.3775]], "relaxed_in": "r²SCAN", "starting_structure": "a calculated one, made by putting other elements into a structure from the Materials Project or the Crystallography Open Database and relaxing it with the learned potential PET-OMat"}, "values": {"sites": {"Ce": {"Vzz_1e21_V_per_m2": null}, "Pd": {"Vzz_1e21_V_per_m2": -0.35, "asymmetry": 0.34, "isotope": "105Pd", "quadrupole_coupling_size_MHz": 5.58, "highest_NQR_line_MHz": 1.64}, "Cu": {"Vzz_1e21_V_per_m2": 0.04, "asymmetry": 0.06, "Vzz_axis": "at right angles to c", "isotope": "63Cu", "quadrupole_coupling_size_MHz": 0.228, "highest_NQR_line_MHz": 0.114}, "Ge": {"Vzz_1e21_V_per_m2": 6.4, "asymmetry": 0.21, "isotope": "73Ge", "quadrupole_coupling_size_MHz": 30.3, "highest_NQR_line_MHz": 5.04}}}, "ground_state": {"method": "r²SCAN", "program": "our DFT code", "energy_above_hull_meV_per_atom": 4, "magnetic_order": "antiferromagnetic"}, "notes_on_the_results": {"notes": ["In 10²¹ V/m², Vzz comes out as +0.96 (asymmetry 0.17) at Ce. That isn't given as a value, since the f shell may be partly filled, and this calculation can't be relied on for which of its orbitals are filled.", "At Cu, a coarser mesh of k-points changes the gradient by 77%.", "By Löwdin's projections, Cu's d orbitals hold 9.71 electrons, and dxy + dx²−y² − (dxz + dyz)/2 − dz² is −0.01, with z along the axis of Vzz. These counts move charge from anions to cations, so they compare only between sites with like neighbours, and to about 0.03 electron. A positive imbalance makes Vzz more positive, but uneven p orbitals, which aren't counted, often outweigh it.", "At Pd and Ge, a coarser mesh of k-points may change the gradient by up to a quarter, or by 0.04 × 10²¹ V/m² where it is small."]}, "run_times": {"this_property": ["Our DFT code, r²SCAN single point with electric field gradients, 2 runs (10 atoms, spin-polarised): 2.5 min (1,024 k-points) and 4.3 min (2,160 k-points) on 16 vCPUs (AMD EPYC).", "Our DFT code, r²SCAN single point (10 atoms, 512 k-points, spin-polarised): 86 s on 16 vCPUs (AMD EPYC).", "Together these used 2.2 vCPU-hours."]}}